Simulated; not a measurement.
{"formula": "Si3N4", "crystal": "β-Si3N4", "space_group": "P6_3/m", "property": "how much a point defect lowers the lattice thermal conductivity", "of": {"defect": "Er on Si's site", "site": "6h (0.1754, 0.406, 0.25)", "charge": -1, "unpaired_electrons": 0, "guest's_distance_from_that_site_in_r²SCAN_Å": 0.17, "masses_amu": {"Er": 167.3, "Si": 28.1}, "1e20_per_cm3_as_percent_of_the_atoms": 0.1}, "series": ["Defects on Si's site in β-Si3N4, at a charge of −1, as scatterers of heat", "Er on Si's site in β-Si3N4, at each charge, as a scatterer of heat", "Er on Si's site in different crystals, at a charge of −1, as a scatterer of heat"], "method": {"programs": "VASP 6.6.1 for the forces, phono3py 4.13 for three-phonon scattering and the Boltzmann equation, FourPhonon 1.3 for four-phonon scattering, and our own scripts for the sum over the three lowest branches, isotope scattering (by Tamura's formula), relaxations, force constants and T-matrix", "steps": ["The defect's spin and starting structure were taken from a separate search of ours in VASP, among several structures. By that search's energies in r²SCAN, set against HSE06's band edges, this is its stable charge for Fermi levels from 0.68 to 5.77 eV above the valence-band top, in a gap of 5.77 eV.", "It was relaxed in r²SCAN in supercells of 84 and 210 sites, and from r²SCAN's structure in HSE06 and in PBEsol in 84, each at that method's own lattice constants, in a uniform background charge. Its distances and stretching constants are given for the large supercell in r²SCAN, and for the small one in the other two.", "In each of those, force constants were calculated for the guest and its first neighbours, and for any far-moved or spin-bearing atoms and their neighbours, by moves of ±0.02 Å, with symmetry used for equivalent atoms. In r²SCAN's small supercell that was done for the nearest 17 atoms, out to about the second neighbours, and every method takes the outer ones' part from there. HSE06 and PBEsol take the change from the small supercell to the large one from r²SCAN. Further out, to about 9 Å, the change in the force constants comes from the defect's strain and the pure crystal's third-order constants.", "Each phonon's rate of scattering is the T-matrix's, which holds to all orders for one defect in an endless crystal (after Mingo and others, 2010). It's averaged over the defect's orientations, multiplied by the concentration, and added to the phonon's other rates. A rate that is given for a frequency is a weighted mean over the phonons within about 12% of it, each scaled to it as the fourth power (or within about 20% and as the square, for the pure crystal's). So near a sharp resonance it can be far from the rate at that very frequency. Mass and bonds interfere, so their separate parts don't add up to the whole. A resonance here is a frequency at which one scattering channel's phase shift rises through an odd multiple of π/2, where that channel scatters as strongly as it can. It may be sharp or very broad, and is counted only if the shift goes on by at least 0.1π before it falls back. The shifts are found with the crystal's spectrum smoothed over about 0.2% of its highest frequency, so a resonance that needs a sharper feature of that spectrum, such as a flat band's edge, isn't counted. In 200 tests on coarser grids of frequencies and wavevectors, 96% gave the same result within 3%. In the others the lowest resonance moved by up to 60%, or was found on only one grid.", "The pure crystal was relaxed in each method, at 0 K and with no thermal expansion. HSE06's was relaxed in r²SCAN with the hybrid's change in the forces and stress added, as found in a supercell of 84 atoms.", "Its harmonic force constants come from moving each atom by ±0.02 Å, in r²SCAN in a supercell of 210 atoms. HSE06's and PBEsol's are those, plus the method's own difference from r²SCAN in 84 atoms. Each supercell has one k-point, away from Γ, and a cutoff of 420 eV. The dipoles' long-range part has VASP's Born charges in PBEsol, and the electronic permittivity in r²SCAN from our DFT code. It's multiplied by 1.01 in HSE06 and 0.93 in PBEsol, as fitted to their distant force constants.", "Its third- and fourth-order constants were fitted to the forces in small, randomly shaken supercells, in r²SCAN and in PBEsol. HSE06 has no fit of its own. It takes r²SCAN's, with the third order multiplied by 1.01, the ratio of the two methods' cubic forces in one shaken supercell.", "The conductivity is the lattice's alone, with three-phonon, four-phonon and natural isotope scattering, and is a mean over directions unless one is named. Relaxation times were summed over a mesh of 1,701 wavevectors, except in the three lowest branches, which our own script summed over 6,000 distinct ones that crowd towards Γ. There the three- and four-phonon rates are interpolated, with the three-phonon ones near Γ calculated on meshes two and four times as fine. For longer waves than were calculated, both are taken to fall as the square of the frequency. What the full solution of the Boltzmann equation adds to the relaxation times' result was taken from a mesh of 275 wavevectors, and the tunnelling between branches was added."], "known_error": "This method missed our pass mark against measurements at 300 K. For 11 impurities that give few free carriers, r²SCAN's added thermal resistivity is typically off by a factor of 1.6, either way, where the mark was 1.5. The worst three are off by 2.5 to 3, and the conductivity itself typically by 22%. Of 21 pairs of their samples that differ clearly, 15 are in the right order. A twelfth impurity gave no result. It's much worse for dopants that give free carriers. For five in Si, 3C-SiC and GaN, the measured added resistivity is typically four times r²SCAN's, and can be far more, probably because the carriers' own scattering is left out. So these values aren't those of a crystal with that many free carriers. The change in the force constants is cut off beyond the nearest atoms, in every method alike. Against r²SCAN's own forces for a frozen sound wave, on ten dopants, that put the bonds' part of the scattering off by about 10% in the middle of the acoustic band, and by a typical factor of 1.5 (2.7 at worst) at the lowest frequencies tested, either way. Against published calculations of 12 defects, r²SCAN's added resistivity is within 40% for nine. For three shallow dopants it's about two to four times smaller than theirs, which we haven't explained."}, "results": {"r²SCAN": {"mean_conductivity_at_300_K_without_free_carriers_W_per_m_K": {"pure": 208, "1e17 per cm³": 206, "1e18 per cm³": 191, "1e19 per cm³": 136, "1e20 per cm³": 56.0, "1e21 per cm³": 18.5}, "defects_per_cm3_that_lower_it_by": {"a tenth": 1.3e+18, "half": 2.4e+19}, "with_1e20_defects_per_cm3": {"fall_at_300_K_percent": 73, "added_thermal_resistivity_at_300_K_m_K_per_kW": 13, "conductivity_at_300_K_with_part_of_the_scattering_W_per_m_K": {"the change of mass alone": 75.6, "the change of the bonds alone": 76.0}, "other_conductivities_W_per_m_K": {"across c, at 300 K": {"pure": 143, "with_defects": 42.4}, "along c, at 300 K": {"pure": 337, "with_defects": 83.3}, "at 200 K": {"pure": 395, "with_defects": 73.4}, "at 400 K": {"pure": 137, "with_defects": 46.8}, "at 600 K": {"pure": 80.8, "with_defects": 36.0}, "with boundaries that limit free paths to 20 nm, at 300 K": {"pure": 25.1, "with_defects": 15.8}, "with boundaries that limit free paths to 100 nm, at 300 K": {"pure": 66.8, "with_defects": 26.0}, "with boundaries that limit free paths to 1000 nm, at 300 K": {"pure": 143, "with_defects": 34.7}}, "below_which_half_of_the_heat_is_carried_by_relaxation_times_at_300_K": {"frequency_THz": {"pure": 5.0}, "free_path_nm": {"pure": 260}}, "mean_scattering_rates_of_phonons_at_300_K_per_ns": {"2 THz": {"by_the_defects": 61, "by_their_mass_alone": 4.9, "by_their_bonds_alone": 3.2, "in_the_pure_crystal": 5.8}, "3 THz": {"by_the_defects": 550, "by_their_mass_alone": 61, "by_their_bonds_alone": 44, "in_the_pure_crystal": 13}, "4 THz": {"by_the_defects": 230, "by_their_mass_alone": 280, "by_their_bonds_alone": 150, "in_the_pure_crystal": 17}, "6 THz": {"by_the_defects": 180, "by_their_mass_alone": 160, "by_their_bonds_alone": 250, "in_the_pure_crystal": 37}, "8 THz": {"by_the_defects": 190, "by_their_mass_alone": 85, "by_their_bonds_alone": 190, "in_the_pure_crystal": 52}, "12 THz": {"by_the_defects": 160, "by_their_mass_alone": 70, "by_their_bonds_alone": 130, "in_the_pure_crystal": 86}}}, "lowest_resonance": {"frequency_THz": 2.4}, "the_guest's_neighbours": [{"to": "2 N", "distance_Å": 2.08, "stretching_constant_eV_per_Å2": 16.3}, {"to": "2 N", "distance_Å": 2.09, "stretching_constant_eV_per_Å2": 14.9}], "Si's_neighbours_in_the_pure_crystal": [{"to": "4 N", "distance_Å": 1.73, "stretching_constant_eV_per_Å2": 15.8}], "principal_stiffnesses_against_moving_that_atom_alone_eV_per_Å2": {"Er": [22.4, 27.3, 33.7], "Si in the pure crystal": [33.6, 36.5, 38.8]}}, "HSE06": {"mean_conductivity_at_300_K_without_free_carriers_W_per_m_K": {"pure": 207, "1e17 per cm³": 205, "1e18 per cm³": 191, "1e19 per cm³": 136, "1e20 per cm³": 56.3, "1e21 per cm³": 18.6}, "defects_per_cm3_that_lower_it_by": {"a tenth": 1.4e+18, "half": 2.4e+19}, "with_1e20_defects_per_cm3": {"fall_at_300_K_percent": 73, "added_thermal_resistivity_at_300_K_m_K_per_kW": 13, "conductivity_at_300_K_with_part_of_the_scattering_W_per_m_K": {"the change of mass alone": 75.7, "the change of the bonds alone": 76.3}, "other_conductivities_W_per_m_K": {"across c, at 300 K": {"pure": 143, "with_defects": 42.8}, "along c, at 300 K": {"pure": 336, "with_defects": 83.3}, "at 200 K": {"pure": 391, "with_defects": 73.3}, "at 400 K": {"pure": 137, "with_defects": 47.2}, "at 600 K": {"pure": 81.0, "with_defects": 36.4}, "with boundaries that limit free paths to 20 nm, at 300 K": {"pure": 25.3, "with_defects": 16.0}, "with boundaries that limit free paths to 100 nm, at 300 K": {"pure": 67.2, "with_defects": 26.3}, "with boundaries that limit free paths to 1000 nm, at 300 K": {"pure": 143, "with_defects": 35.0}}, "below_which_half_of_the_heat_is_carried_by_relaxation_times_at_300_K": {"frequency_THz": {"pure": 5.0}, "free_path_nm": {"pure": 260}}, "mean_scattering_rates_of_phonons_at_300_K_per_ns": {"2 THz": {"by_the_defects": 57, "by_their_mass_alone": 4.9, "by_their_bonds_alone": 3.1, "in_the_pure_crystal": 6.0}, "3 THz": {"by_the_defects": 560, "by_their_mass_alone": 61, "by_their_bonds_alone": 42, "in_the_pure_crystal": 13}, "4 THz": {"by_the_defects": 230, "by_their_mass_alone": 280, "by_their_bonds_alone": 150, "in_the_pure_crystal": 17}, "6 THz": {"by_the_defects": 180, "by_their_mass_alone": 160, "by_their_bonds_alone": 250, "in_the_pure_crystal": 37}, "8 THz": {"by_the_defects": 190, "by_their_mass_alone": 85, "by_their_bonds_alone": 190, "in_the_pure_crystal": 53}, "12 THz": {"by_the_defects": 160, "by_their_mass_alone": 70, "by_their_bonds_alone": 130, "in_the_pure_crystal": 86}}}, "lowest_resonance": {"frequency_THz": 2.4}, "the_guest's_neighbours": [{"to": "2 N", "distance_Å": 2.08, "stretching_constant_eV_per_Å2": 16.5}, {"to": "1 N", "distance_Å": 2.08, "stretching_constant_eV_per_Å2": 15.7}, {"to": "1 N", "distance_Å": 2.1, "stretching_constant_eV_per_Å2": 14.6}], "Si's_neighbours_in_the_pure_crystal": [{"to": "4 N", "distance_Å": 1.73, "stretching_constant_eV_per_Å2": 16.1}], "principal_stiffnesses_against_moving_that_atom_alone_eV_per_Å2": {"Er": [22.4, 27.6, 33.9], "Si in the pure crystal": [33.9, 37.0, 39.3]}}, "PBEsol": {"mean_conductivity_at_300_K_without_free_carriers_W_per_m_K": {"pure": 165, "1e17 per cm³": 163, "1e18 per cm³": 153, "1e19 per cm³": 112, "1e20 per cm³": 47.5, "1e21 per cm³": 15.6}, "defects_per_cm3_that_lower_it_by": {"a tenth": 1.6e+18, "half": 2.8e+19}, "with_1e20_defects_per_cm3": {"fall_at_300_K_percent": 71, "added_thermal_resistivity_at_300_K_m_K_per_kW": 15, "conductivity_at_300_K_with_part_of_the_scattering_W_per_m_K": {"the change of mass alone": 64.5, "the change of the bonds alone": 63.0}, "other_conductivities_W_per_m_K": {"across c, at 300 K": {"pure": 113, "with_defects": 35.8}, "along c, at 300 K": {"pure": 267, "with_defects": 71.1}, "at 200 K": {"pure": 306, "with_defects": 60.7}, "at 400 K": {"pure": 110, "with_defects": 39.9}, "at 600 K": {"pure": 65.5, "with_defects": 30.7}, "with boundaries that limit free paths to 20 nm, at 300 K": {"pure": 23.3, "with_defects": 14.8}, "with boundaries that limit free paths to 100 nm, at 300 K": {"pure": 59.0, "with_defects": 23.9}, "with boundaries that limit free paths to 1000 nm, at 300 K": {"pure": 118, "with_defects": 31.3}}, "below_which_half_of_the_heat_is_carried_by_relaxation_times_at_300_K": {"frequency_THz": {"pure": 4.9}, "free_path_nm": {"pure": 210}}, "mean_scattering_rates_of_phonons_at_300_K_per_ns": {"2 THz": {"by_the_defects": 170, "by_their_mass_alone": 6.3, "by_their_bonds_alone": 4.8, "in_the_pure_crystal": 7.8}, "3 THz": {"by_the_defects": 550, "by_their_mass_alone": 73, "by_their_bonds_alone": 54, "in_the_pure_crystal": 17}, "4 THz": {"by_the_defects": 200, "by_their_mass_alone": 330, "by_their_bonds_alone": 210, "in_the_pure_crystal": 21}, "6 THz": {"by_the_defects": 200, "by_their_mass_alone": 140, "by_their_bonds_alone": 230, "in_the_pure_crystal": 45}, "8 THz": {"by_the_defects": 190, "by_their_mass_alone": 80, "by_their_bonds_alone": 190, "in_the_pure_crystal": 66}, "12 THz": {"by_the_defects": 150, "by_their_mass_alone": 65, "by_their_bonds_alone": 120, "in_the_pure_crystal": 110}}}, "lowest_resonance": {"frequency_THz": 2.2}, "the_guest's_neighbours": [{"to": "3 N", "distance_Å": 2.08, "stretching_constant_eV_per_Å2": 15.7}, {"to": "1 N", "distance_Å": 2.1, "stretching_constant_eV_per_Å2": 13.9}], "Si's_neighbours_in_the_pure_crystal": [{"to": "4 N", "distance_Å": 1.74, "stretching_constant_eV_per_Å2": 15.6}], "principal_stiffnesses_against_moving_that_atom_alone_eV_per_Å2": {"Er": [21.0, 26.5, 32.6], "Si in the pure crystal": [31.8, 35.1, 37.2]}}}, "agreement": "At 300 K, 1e20 of these defects per cm³ lower the mean conductivity by 73% in r²SCAN, 73% in HSE06 and 71% in PBEsol. So the methods agree closely on the added resistivity, whose largest value is 1.16 times the smallest. Beside that of the Si that it replaces, the guest's mean stiffness is 24% lower in r²SCAN, 24% lower in HSE06 and 23% lower in PBEsol. In every method the changes of mass and of the bonds scatter about equally. The lowest resonance is at 2.4 THz in r²SCAN, 2.4 THz in HSE06 and 2.2 THz in PBEsol.", "structure": {"host": {"cell_in_Å": {"r²SCAN": {"a": 7.605, "c": 2.906}, "HSE06": {"a": 7.598, "c": 2.902}, "PBEsol": {"a": 7.626, "c": 2.911}}, "sites_in_r²SCAN": [["Si", "6h", 0.1754, 0.406, 0.25], ["N", "2c", 0.3333, 0.6667, 0.25], ["N", "6h", 0.3303, 0.299, 0.25]], "starting_structure": "a measured one from the Crystallography Open Database"}, "the_guest's_place_in_r²SCAN_as_fractions_of_the_cell": [0.156, 0.412, 0.25], "nearby_atoms_in_r²SCAN_in_Å_from_the_guest_with_x_along_a_and_y_in_the_plane_of_a_and_b": [["Er", 0.0, 0.0, 0.0], ["N", -0.85, -0.61, 1.8], ["N", -0.85, -0.61, -1.8], ["N", 0.43, 2.04, 0.0], ["N", 1.93, -0.83, 0.0], ["N", -2.33, 1.63, 0.0], ["Si", -1.02, 2.83, 0.0], ["Si", 0.14, -0.07, -3.0], ["Si", 0.14, -0.07, 3.0], ["Si", -2.15, -1.6, 1.54], ["Si", -2.15, -1.6, -1.54], ["Si", 2.02, 2.48, 0.0], ["N", -2.02, -2.47, 0.0], ["Si", 2.63, -1.21, 1.46], ["Si", 2.63, -1.21, -1.46], ["N", 0.36, 1.66, -2.91], ["N", 0.36, 1.66, 2.91]]}, "notes": {"on all the methods": ["These values are for this defect alone, spread at random, with no clusters or precipitates. The higher concentrations may be far more than the crystal can dissolve.", "A charged defect comes with free carriers or with other defects that balance its charge, and their own scattering is left out, as is any heat that carriers conduct. For a shallow dopant, the free carriers can scatter more than the dopant does.", "The charge's pull on the ions is included only within the supercell. In 16 tests in r²SCAN, carrying it on to 11 Å by Coulomb's law typically raised the added resistivity by about 10% (from −4 to +21%), so it's probably a little low here, unless other charges screen that pull. The rates at the lowest frequencies typically rose by half, and at most nearly threefold, while some others fell. In 56 more tests it moved the lowest resonance by over 10% in about a tenth, and at most by a factor of two.", "The 4f electrons of Er are held in the core, as many as Er³⁺ has.", "In r²SCAN the defect has less symmetry in the small supercell than in the large one. So where HSE06 and PBEsol split neighbours or stiffnesses that are alike in r²SCAN, that's probably their small supercell's doing.", "Spin–orbit coupling is left out.", "In r²SCAN, the added resistivity at 1e20 per cm³ changes by 1.7% without the finest mesh of wavevectors, by relaxation times, and by 0.52% if the second neighbours' own force constants come from the strain alone.", "Our conductivity of pure β-Si3N4 is about twice the measured one in r²SCAN and HSE06, and 1.5 times in PBEsol. Li and others (1999) found 69 W/(m K) across c and 180 along it, in single grains of a ceramic, and Tatsumi, Togo and Tanaka (arXiv:1612.08480), who quote that, calculated nearly the same. We haven't explained the gap, though fresh force constants in PBEsol gave our own value again within 5%. So our conductivities, and the shares by which defects lower them, may be much too high.", "The pure crystal's own force constants and scattering rates were calculated once beforehand, in 600 core-hours, which the runs below leave out.", "VASP prints its BRMIX warning once in a charged cell's first, rough run, since that starts from neutral atoms' density. That one is harmless."]}, "run_times": ["r²SCAN relaxation in VASP (84 atoms): 405 s on 16 vCPUs (AMD EPYC).", "r²SCAN force constants in VASP, 3 runs (84 atoms): 773 to 1,877 s each on 16 vCPUs (AMD EPYC, Intel Xeon).", "the change in the force constants, and the supercell's stability, 4 runs: 1 to 3 s each on 4 vCPUs (AMD EPYC, Intel Xeon).", "r²SCAN relaxation in VASP (210 atoms): 1,163 s on 32 vCPUs (AMD EPYC).", "r²SCAN force constants in VASP, 8 runs (210 atoms): 849 to 1,730 s each on 32 vCPUs (AMD EPYC, Intel Xeon).", "the T-matrix, and the Boltzmann equation in phono3py, 3 runs: 184 to 498 s each on 16 vCPUs (AMD EPYC).", "the scattering's phase shifts, for any resonances, 3 runs: 83 to 93 s each on 16 vCPUs (AMD EPYC).", "HSE06 relaxation in VASP (84 atoms): 1,955 s on 16 vCPUs (AMD EPYC).", "HSE06 force constants in VASP, 5 runs (84 atoms): 3,521 to 10,461 s each on 16 vCPUs (AMD EPYC).", "PBEsol relaxation in VASP (84 atoms): 138 s on 16 vCPUs (Intel Xeon).", "PBEsol force constants in VASP (84 atoms): 1,266 s on 16 vCPUs (AMD EPYC)."]}